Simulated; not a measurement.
{"formula": "Mo12PtGe3", "space_group": "Pmmm", "property": "relaxed structure and formation energy", "method": {"name": "r²SCAN", "program": "dft", "known_error": "On alloys and other crystals with few anions or none in our tests, it missed measured formation enthalpies by 0.05 eV per atom and volumes by 1.5% on average. Its competing phases and elements may have used any of our builds. Put on one zero, their energies agreed within 0.13 meV per atom in nine of ten, but about one magnetic run in fifty ended in another state."}, "notes": ["A learned potential took the relaxation's first steps, and DFT finished it. No distortion of lower symmetry was looked for, except any that an order of spins or orbitals brings, so the crystal may be unstable against one.", "The values with spin–orbit coupling rest on a further run, with no atom moved. All the others leave it out.", "The hull is built from a list of measured and predicted phases of these elements, in the same method. Most of those were relaxed by a learned potential and then loosely by DFT, which in a few left the potential's cell as it was.", "In our tests the cohesive energies of 22 transition metals missed by 0.4 eV per atom on average, and a compound carries its elements' errors in proportion.", "The states at the Fermi level are averaged over about 0.1 eV.", "A label such as Mo1 counts that element's sites, in the structure's order.", "The formation energy is relative to bcc Mo, fcc Pt and diamond Ge.", "Our list of phases has no other structure of this formula, so none was compared."], "structure": {"cell": {"a": 4.944, "b": 4.952, "c": 9.9}, "sites": [["Mo", "2m", 0, 0.2443, 0], ["Mo", "2n", 0, 0.2511, 0.5], ["Mo", "2s", 0.5, 0, 0.1275], ["Mo", "2s", 0.5, 0, 0.376], ["Mo", "4x", 0.2461, 0.5, 0.2513], ["Pt", "1f", 0.5, 0.5, 0], ["Ge", "1h", 0.5, 0.5, 0.5], ["Ge", "2q", 0, 0, 0.2506]], "relaxed_in": "r²SCAN", "before_relaxation": {"source": "a guess, made by putting other elements into another crystal's structure, and relaxing or resizing it with learned potentials", "space_group": "Pmmm", "cell": {"a": 4.952, "b": 4.954, "c": 9.905}, "sites": [["Mo", "2m", 0, 0.2437, 0], ["Mo", "2n", 0, 0.2491, 0.5], ["Mo", "2s", 0.5, 0, 0.1268], ["Mo", "2s", 0.5, 0, 0.3734], ["Mo", "4x", 0.2456, 0.5, 0.2512], ["Pt", "1f", 0.5, 0.5, 0], ["Ge", "1h", 0.5, 0.5, 0.5], ["Ge", "2q", 0, 0, 0.2507]]}}, "values": {"formation_energy_eV_per_atom": -0.155, "energy_above_hull_meV_per_atom": 4, "cohesive_energy_eV_per_atom": 5.46, "band_gap_eV": 0.0, "states_at_fermi_level_per_eV_per_atom": 0.45, "unenhanced_sommerfeld_coefficient_mJ_per_K2_per_mol_of_atoms": 1.07, "density_g_per_cm3": 10.72, "volume_Å3_per_atom": 15.15, "magnetic_order": "none", "formation_energy_with_spin_orbit_eV_per_atom": -0.155, "band_gap_with_spin_orbit_eV": 0.0, "states_at_fermi_level_with_spin_orbit_per_eV_per_atom": 0.45, "dimensions_of_bonding": 3, "is_polar": false, "nearest_neighbours_Å": {"Mo–Mo": 2.42, "Mo–Ge": 2.76, "Mo–Pt": 2.78}, "neighbours": {"Mo1 and Mo3": "10 Mo (2 at 2.42 to 2.53 and 8 at 3.03 to 3.05 Å), 2 Ge at 2.76 Å and 2 Pt at 2.78 Å", "Mo2 and Mo4": "10 Mo (2 at 2.46 to 2.49 and 8 at 3.01 to 3.04 Å) and 4 Ge at 2.76 to 2.77 Å", "Mo5": "10 Mo (2 at 2.43 to 2.51 and 8 at 3.01 to 3.05 Å), 3 Ge at 2.76 Å and 1 Pt at 2.79 Å", "Pt": "12 Mo (8 at 2.78 and 4 at 2.79 Å) [icosahedron]", "Ge1 and Ge2": "12 Mo at 2.76 to 2.77 Å [icosahedron]"}, "lowest_mixture_of_other_formulas": [{"formula": "Mo3Ge", "space_group": "Pm-3n", "share_of_atoms": 0.75, "formation_energy_eV_per_atom": -0.155, "structure_is_from": "the Materials Project"}, {"formula": "MoPt", "space_group": "Pmma", "share_of_atoms": 0.125, "formation_energy_eV_per_atom": -0.348, "structure_is_from": "the Materials Project"}, {"formula": "Mo", "share_of_atoms": 0.125}], "energy_above_that_mixture_meV_per_atom": 4}, "notes_on_the_results": {"notes": ["The relaxed crystal is itself among the listed phases, one built by analogy with a form of V₁₂PtGe₃.", "No lower state came from starting with parallel spins."]}, "run_times": {"relaxation_and_ground_state": ["The learned potential PET-MAD, first guess at the structure, which DFT may not use (16 atoms): 13 s on 4 vCPUs (AMD EPYC).", "r²SCAN single point, 2 runs (16 atoms): 19 s (144 k-points, light settings) and 23 s (48 k-points, spin-polarised) on 4 vCPUs (AMD EPYC).", "r²SCAN single point, 3 runs (16 atoms): from 11 s (144 k-points, spin-polarised, light settings) to 14 s (392 k-points) on 16 vCPUs (AMD EPYC), summing to 37 s.", "r²SCAN relaxation (16 atoms, 180 k-points, 5 steps): 14 s on 16 vCPUs (AMD EPYC).", "r²SCAN single point with band energies (16 atoms, 180 k-points, bands at 195 k-points): 13 s on 16 vCPUs (AMD EPYC).", "r²SCAN single point with density of states (16 atoms, 72 k-points, 576-point k-mesh for the density of states): 15 s on 16 vCPUs (AMD EPYC).", "r²SCAN+SOC single point with density of states (16 atoms, 72 k-points, 576-point k-mesh for the density of states): 54 s on 16 vCPUs (AMD EPYC).", "Together these used 39 vCPU-minutes."]}}